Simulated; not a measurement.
{"formula": "FeCm3O6", "space_group": "Cmc2_1", "property": "altermagnetism and spin splitting", "method": {"name": "r²SCAN+U (U = 2.5 eV on Fe)", "program": "dft", "known_error": "Its classing of a given order agreed with a second analysis for all 137 antiferromagnets in our tests, so it is as sure as the calculated order and structure."}, "notes": ["These values belong to the calculated collinear order, which may well not be the real one, and another order would have others.", "The values leave out spin–orbit coupling.", "The remaining notes are on the crystal's structure and ground state.", "Nearly all the compounds of Cm from which the hull is built are copies of like elements' compounds, so a missing competing phase is likelier than usual.", "In our tests on oxides, the gap in r²SCAN with a U missed measured ones by 0.5 eV on average, and was about as often too wide as too narrow.", "With spin–orbit coupling a gap in r²SCAN+U is usually too narrow, so it needn't be nearer the real one than the gap without.", "r²SCAN+U can choose the wrong magnetic order, or give one to a crystal that really has none."], "caution": "The crystal's structure or ground state is in some doubt; see the notes after the results.", "structure": {"cell": {"a": 9.129, "b": 11.439, "c": 5.575}, "sites": [["Fe", "4a", 0, 0.1925, 0], ["Cm", "4a", 0, 0.396, 0.423], ["Cm", "8b", 0.1917, 0.1059, 0.4678], ["O", "4a", 0, 0.0405, 0.1409], ["O", "4a", 0, 0.2164, 0.6656], ["O", "8b", 0.1569, 0.262, 0.1722], ["O", "8b", 0.1598, 0.4857, 0.6966]], "relaxed_in": "r²SCAN+U (U = 2.5 eV on Fe)", "starting_structure": "a guess, made by putting other elements into another crystal's structure, with its cell estimated from like compounds, by learned potentials and a fit to DFT's volumes"}, "values": {"is_altermagnet": false, "largest_spin_moment_within_a_sphere_μB": 6.38, "best_other_order_less_best_altermagnet_meV_per_magnetic_atom": -8.9}, "ground_state": {"method": "r²SCAN+U", "program": "dft", "energy_above_hull_meV_per_atom": 1, "magnetic_order": "antiferromagnetic"}, "notes_on_the_results": {"notes": ["In the calculated order, spins are opposed in all of the Cm2–Fe pairs at 3.29 Å and in all of the Cm1–Fe pairs at 3.31 Å. An element's sites are numbered as they come in the structure. The real crystal's pattern can be another.", "It isn't an altermagnet, since a translation takes one spin's atoms to the other's, which makes the two spins' bands the same at every k-point. Of the orders that were searched, the best altermagnet lies 8.9 meV per Fe or Cm atom higher. That compares the best order of each sort on the structure and k-points of the search's rougher runs, and so leaves out what each gains by relaxing.", "The remaining notes are on the crystal's structure and ground state.", "The ground state's band edges weren't searched for again with spin–orbit coupling, so its gap with that may be too wide."]}}